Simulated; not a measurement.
{"formula": "Th(TeO3)2", "space_group": "P2_1/c", "property": "large polarons", "method": {"name": "r²SCAN, by Fröhlich's model and Feynman's solution of it, from the band masses, the Born charges and the vibrations at Γ", "program": "dft", "known_error": "In our tests on six simple semiconductors and halides, the electrons' coupling lay within 20% of the value that follows from measurements in five (listed by Devreese, arXiv:cond-mat/0004497) and was half of it in CuCl (whose measured phonon we took from memory), and holes, edges of d or f bands and compounds of Pb, Bi or Po weren't tested."}, "notes": ["Spin–orbit coupling is left out. Where an edge is made of the levels of Th or Te, other than s levels, it can change that carrier's mass severalfold, and the other values change with the mass.", "Masses are in electron masses, at the polar phonons' energy from each band edge, and α is the Fröhlich coupling. The model leaves out short-range forces, which can trap a carrier whatever its α.", "Here k is in the reciprocal vectors of the cell that is given.", "The remaining notes are on the crystal's structure and ground state.", "The gap in r²SCAN is typically 20 to 30% too narrow, by our tests."], "values": {"electron_frohlich_coupling": 3.78, "electron_polaron_binding_meV": 211, "electron_polaron_mass_m_e": 5.4, "hole_frohlich_coupling": null, "hole_polaron_binding_meV": null, "hole_polaron_mass_m_e": null, "mean_longitudinal_polar_phonon_meV": 53}, "structure": {"cell": {"a": 7.228, "b": 11.294, "c": 8.701, "beta": 124.44}, "sites": [["Th", "4e", 0.2497, 0.0928, 0.0086], ["Te", "4e", 0.2231, 0.074, 0.4576], ["Te", "4e", 0.3014, 0.7222, 0.5654], ["O", "4e", 0.0306, 0.0194, 0.707], ["O", "4e", 0.0716, 0.2192, 0.3967], ["O", "4e", 0.1147, 0.5979, 0.5473], ["O", "4e", 0.3468, 0.0984, 0.3182], ["O", "4e", 0.4625, 0.7478, 0.3205], ["O", "4e", 0.4926, 0.5994, 0.5838]], "relaxed_in": "r²SCAN", "starting_structure": "a calculated one from the Materials Project"}, "ground_state": {"method": "r²SCAN", "program": "dft", "energy_above_hull_meV_per_atom": 0, "magnetic_order": "none"}, "notes_on_the_results": {"notes": ["ε∞ is 4.10 and ε₀ is 12.7, and 1/ε∞ − 1/ε₀, as a mean over directions, is 0.165. The longitudinal polar modes that screen most lie between 22 and 98 meV. One mean stands for them only roughly.", "Electrons, at a point near k = (0.25, 0, −0.05): the conductivity mass is 2.2, and α uses ⟨√m⟩² = 1.8. Summed over the polar modes, α is 3.78, and with a mean phonon of 53 meV the length √(ħ/2mω) is 6.2 Å. The polaron is bound by 211 meV, and its mass is 5.4.", "Holes, at Γ: the conductivity mass is 6.2, and α uses ⟨√m⟩² = 5.8. Summed over the polar modes, α is 6.65, and with a mean phonon of 54 meV the length √(ħ/2mω) is 3.5 Å. The polaron is bound by 407 meV, and its mass is 180. With the band's anisotropy, the coupling adds to the polaron's mass, to first order, as α = 9.21 would in a round band. By direction and band, the masses run from about 1.9 to 43 or more, so one mass stands for them only roughly. The polaron's binding and mass are unsure, since so strongly coupled a carrier may well trap itself and hop, which a large polaron's model doesn't describe. Many carriers would lie further from the edge than the band was followed, so the conductivity mass and the polaron's mass are rough. None of these numbers for the holes counts as a value, since in some directions their band turns back short of the energy at which its mass is fitted, so that the fitted masses jump from one direction to the next.", "Each band within 0.12 eV of an edge is calculated out to 0.4 Å⁻¹ from it, and interpolated smoothly between the calculated directions. The conductivity mass is from the carriers' mean squared speed in those bands, by Boltzmann's weights. Their kT is set to two fifths of the phonons' energy, so that a parabolic band's current would be carried at that energy.", "For the coupling and the range of masses, a band is taken as a parabola in each direction, which understates α and the polaron's mass where it flattens further out. Where it doesn't reach the phonons' energy, the parabola is fitted where it comes nearest to that, and is rough. In the coupling, a split-off band counts by its Boltzmann factor at 300 K, or is left out if it's over 0.04 eV away and flat in some direction. A polaron's mass is the conductivity mass times the factor that Feynman's whole solution gives for the ellipsoid that best fits its band."]}, "run_times": {"this_property": ["r²SCAN DFPT Γ-point phonons, permittivity and Born charges with their ground state (36 atoms, 20 k-points, further k-points of its own for the field's response): 2.7 min on 16 vCPUs (Intel Xeon).", "r²SCAN single point with band energies, 2 runs (36 atoms, 20 k-points): 41 s (bands at 105 k-points) and 1.9 min (bands at 197 k-points) on 16 vCPUs (Intel Xeon).", "r²SCAN single point with band energies (36 atoms, 20 k-points, bands at 1 k-point): 34 s on 4 vCPUs (Intel Xeon).", "Together these used 86 vCPU-minutes."]}}